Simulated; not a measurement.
{"formula": "C16H8BrClF3NO", "space_group": "P-1", "property": "relaxed structure and formation energy", "method": {"name": "r²SCAN+rVV10", "program": "dft", "known_error": "On molecular and organic crystals with hydrogen in our tests, none with a Hubbard U, it put 14 formation energies 0.1 eV per atom below their measured enthalpies, and made volumes 5% too small, on average. Its competing phases and elements may have used any of our builds. Put on one zero, their energies agreed within 0.13 meV per atom in nine of ten, but about one magnetic run in fifty ended in another state."}, "notes": ["The hull is built from a list of measured and predicted phases of these elements, in the same method. Most of those were relaxed by a learned potential and then loosely by DFT, which in a few left the potential's cell as it was.", "The formation energy leaves out zero-point energy, which matters with so much hydrogen.", "The cohesive energy is relative to free atoms, and not to free molecules.", "An organic compound can lie far above the hull and still keep, since its bonds change only over high barriers.", "The groups are judged by their atoms' distances, and leave out bonds to metals.", "A label such as C1 counts that element's sites, in the structure's order.", "Our list of phases has no other structure of this formula, so none was compared.", "In a crystal of molecules, the gap in r²SCAN+rVV10 was typically 35 to 45% narrower than by G₀W₀ in our tests."], "values": {"formation_energy_eV_per_atom": -0.261, "energy_above_hull_meV_per_atom": 292, "cohesive_energy_eV_per_atom": 5.27, "band_gap_eV": 2.43, "gap_is_direct": false, "least_direct_gap_eV": 2.49, "density_g_per_cm3": 1.91, "volume_Å3_per_atom": 11.28, "magnetic_order": "none", "covalent_groups_of_non_metals_per_formula_unit": {"C16H8BrClF3NO": 1}, "dimensions_of_bonding": 0, "is_polar": false, "nearest_neighbours_Å": {"C–H": 1.08, "C–N": 1.31, "C–F": 1.34, "C–O": 1.35, "C–C": 1.37, "C–Cl": 1.74, "C–Br": 1.87}, "neighbours": {"C1, C8 and C10": "3 C at 1.39 to 1.49 Å", "C2": "1 N at 1.31 Å, 1 O at 1.35 Å and 1 C at 1.44 Å", "C3, C4, C5, C6, C11, C13, C14 and C15": "1 H at 1.08 Å and 2 C at 1.38 to 1.40 Å (C–C–C 119 to 121°)", "C7": "2 C at 1.37 and 1.44 Å and 1 O at 1.37 Å", "C9": "1 N at 1.36 Å, 1 C at 1.37 Å (N–C–C 111°) and 1 Br at 1.87 Å", "C12": "3 F (1 at 1.34, 1 at 1.35 and 1 at 1.36 Å) and 1 C at 1.49 Å", "C16": "2 C at 1.39 Å (121° apart) and 1 Cl at 1.74 Å", "H1, H2, H3, H4, H5, H6, H7 and H8": "1 C at 1.08 Å", "O": "2 C at 1.35 and 1.37 Å (106° apart)", "N": "2 C at 1.31 and 1.36 Å (104° apart)", "Br": "1 C at 1.87 Å", "Cl": "1 C at 1.74 Å", "F1, F2 and F3": "1 C at 1.34 to 1.36 Å"}, "lowest_mixture_of_other_formulas": [{"formula": "C", "share_of_atoms": 0.505}, {"formula": "NH4(HF)3F", "space_group": "R3c", "share_of_atoms": 0.194, "formation_energy_eV_per_atom": -1.365, "structure_is_from": "the Materials Project"}, {"formula": "NH4Br3", "space_group": "Pnma", "share_of_atoms": 0.086, "formation_energy_eV_per_atom": -0.467, "structure_is_by_analogy": true}, {"formula": "HF", "space_group": "Cmc2_1", "share_of_atoms": 0.065, "formation_energy_eV_per_atom": -1.678, "structure_is_from": "our own calculations"}, {"formula": "NH4(HCl)3Cl", "space_group": "R3c", "share_of_atoms": 0.065, "formation_energy_eV_per_atom": -0.674, "structure_is_by_analogy": true}, {"formula": "(H3O)Cl", "space_group": "R3m", "share_of_atoms": 0.054, "formation_energy_eV_per_atom": -0.969, "structure_is_from": "the Materials Project"}, {"formula": "CO2", "space_group": "Pa-3", "share_of_atoms": 0.032, "formation_energy_eV_per_atom": -1.384, "structure_is_from": "the Materials Project"}], "energy_above_that_mixture_meV_per_atom": 292}, "structure": {"cell": {"a": 7.334, "b": 8.713, "c": 11.655, "alpha": 80.77, "beta": 82.05, "gamma": 72.93}, "sites": [["C", "2i", 0.0326, 0.119, 0.2229], ["C", "2i", 0.0685, 0.7252, 0.8336], ["C", "2i", 0.0787, 0.9838, 0.1627], ["C", "2i", 0.0819, 0.1005, 0.337], ["C", "2i", 0.1633, 0.8313, 0.2172], ["C", "2i", 0.1685, 0.9477, 0.3913], ["C", "2i", 0.2021, 0.465, 0.8502], ["C", "2i", 0.205, 0.8133, 0.3324], ["C", "2i", 0.208, 0.5279, 0.9499], ["C", "2i", 0.2615, 0.3079, 0.8102], ["C", "2i", 0.2666, 0.2956, 0.6912], ["C", "2i", 0.2777, 0.647, 0.3952], ["C", "2i", 0.314, 0.1656, 0.8882], ["C", "2i", 0.3269, 0.146, 0.6508], ["C", "2i", 0.3739, 0.0156, 0.8484], ["C", "2i", 0.3815, 0.0072, 0.7298], ["H", "2i", 0.0442, 0.9992, 0.0737], ["H", "2i", 0.0508, 0.2053, 0.383], ["H", "2i", 0.1943, 0.7272, 0.1705], ["H", "2i", 0.2062, 0.9322, 0.4798], ["H", "2i", 0.2255, 0.4039, 0.6299], ["H", "2i", 0.3045, 0.1715, 0.9809], ["H", "2i", 0.3341, 0.1375, 0.5585], ["H", "2i", 0.4105, 0.9058, 0.9091], ["O", "2i", 0.1134, 0.5951, 0.7747], ["N", "2i", 0.1243, 0.6906, 0.9388], ["Br", "2i", 0.3148, 0.4209, 0.0872], ["Cl", "2i", 0.4583, 0.8195, 0.6793], ["F", "2i", 0.1332, 0.577, 0.4321], ["F", "2i", 0.3603, 0.6469, 0.4912], ["F", "2i", 0.4056, 0.5459, 0.3274]], "relaxed_in": "r²SCAN+rVV10", "before_relaxation": {"source": "a measured one from the Crystallography Open Database", "space_group": "P-1", "cell": {"a": 7.538, "b": 8.691, "c": 11.877, "alpha": 80.83, "beta": 83.22, "gamma": 73.58}, "sites": [["C", "2i", 0.0334, 0.1168, 0.2206], ["C", "2i", 0.0675, 0.7247, 0.8369], ["C", "2i", 0.0741, 0.9831, 0.164], ["C", "2i", 0.0809, 0.1014, 0.3333], ["C", "2i", 0.1575, 0.8304, 0.2192], ["C", "2i", 0.1645, 0.9484, 0.3882], ["C", "2i", 0.1992, 0.466, 0.8532], ["C", "2i", 0.1991, 0.8153, 0.3318], ["C", "2i", 0.2073, 0.5285, 0.9496], ["C", "2i", 0.2604, 0.3087, 0.8124], ["C", "2i", 0.2648, 0.2988, 0.6951], ["C", "2i", 0.2717, 0.6488, 0.3956], ["C", "2i", 0.3143, 0.1657, 0.8874], ["C", "2i", 0.3246, 0.1514, 0.6551], ["C", "2i", 0.3741, 0.0169, 0.8473], ["C", "2i", 0.3802, 0.0108, 0.7304], ["H", "2i", 0.0456, 0.9949, 0.0885], ["H", "2i", 0.0568, 0.1921, 0.3708], ["H", "2i", 0.185, 0.7399, 0.1812], ["H", "2i", 0.1969, 0.9363, 0.4629], ["H", "2i", 0.227, 0.3927, 0.6442], ["H", "2i", 0.31, 0.1704, 0.9654], ["H", "2i", 0.3278, 0.146, 0.5773], ["H", "2i", 0.4096, 0.9222, 0.8978], ["O", "2i", 0.1098, 0.5955, 0.7783], ["N", "2i", 0.122, 0.693, 0.9395], ["Br", "2i", 0.3133, 0.4227, 0.0849], ["Cl", "2i", 0.454, 0.8243, 0.6803], ["F", "2i", 0.1356, 0.5802, 0.4343], ["F", "2i", 0.36, 0.6506, 0.4857], ["F", "2i", 0.3923, 0.5479, 0.3298]]}}, "measured": ["Measured at 150 K: a = 7.538 Å, b = 8.691 Å, c = 11.877 Å, α = 80.83°, β = 83.22° and γ = 73.58° (Dinda et al., RSC Advances, 2014; COD 7235328). The relaxed volume is 4.8% smaller. In the measured cell, the relaxed fractional coordinates put every atom but H within 0.10 Å of its measured place, and every H within 0.25 Å. A measured place of H is often rough, above all where it was found with X-rays, which hardly see H and put it too near the atom that it is bonded to."], "notes_on_the_results": {"notes": ["DFT reaches this structure both by itself and after a learned potential has taken the relaxation's first steps. No distortion of lower symmetry was looked for, except any that an order of spins or orbitals brings, so the crystal may be unstable against one.", "The strongest bonds, judged by their lengths, form separate C₁₆H₈ONBrClF₃ groups, and the shortest contact between those is H–H at 1.92 Å. Between atoms other than H it is F–F at 2.77 Å.", "The formation energy is relative to graphite, H₂ molecules, O₂ molecules, N₂ molecules, solid Br₂, Cl₂ molecules and F₂ molecules.", "No moments survive from a start with parallel spins.", "The band gap is indirect, from the zone-boundary point k = (0.5, 0, 0.5) to a point near k = (0.25, 0.37, 0.54). The least direct gap lies at the zone-boundary point k = (0.5, 0, 0.5). Here k is in the reciprocal axes of the conventional cell."]}, "run_times": {"relaxation_and_ground_state": ["The learned potential PET-MAD, first guess at the structure, which DFT may not use (62 atoms): 46 s on 4 vCPUs (AMD EPYC).", "r²SCAN+rVV10 single point, 2 runs (62 atoms, 12 k-points, spin-polarised): 18 to 28 s each on 16 vCPUs (Intel Xeon).", "r²SCAN+rVV10 relaxation, 4 runs (62 atoms): from 26 s (18 k-points, 2 steps) to 52 s (12 k-points, 12 steps) on 16 vCPUs (Intel Xeon), summing to 2.8 min.", "r²SCAN+rVV10 single point with band energies, 3 runs (62 atoms, 18 k-points): from 19 s (bands at 30 k-points) to 60 s (bands at 96 k-points) on 16 vCPUs, summing to 2.0 min.", "Together these used 91 vCPU-minutes."]}}